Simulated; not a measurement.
{"material": "amorphous SiO₂/largely crystalline HfO₂ with an oxide layer of 50% Ba and 50% Sc", "family": "dipole layers between amorphous silica and largely crystalline hafnia", "design": {"dopant": "Sc", "codopant": "Ba", "share": 50}, "added_cations_1e14_per_cm2": {"Ba": 3.63, "Sc": 3.63}, "method": "Learned potentials made this structure. NEP89 quenched the two films, and PET-MAD relaxed them, and then, with every mass set to 25 u, melted the middle of the stack at 5000 K, held it at 3200 K for 4.5 ps, cooled it to 1400 K in 9 ps and then to 100 K, and relaxed it. r²SCAN at 500 eV (PAW, Γ point, dipole correction) then relaxed it for up to 12 steps, towards 0.12 eV/Å. Atoms tagged 0 stayed where the potentials put them, and those tagged 2 moved as one body. The undoped stacks' and crystalline oxides' values were calculated beforehand in the DFT code, with the same PAW files. A threshold shift is the vacuum step of a blank, which is the same stack with a layer of HfO₂, less this stack's.", "check_against_measurements": "This method missed its check: for six elements, differences between mean shifts were 0.32 V off, where 0.25 was allowed and predicting no change gives 0.44. That supports a large change's direction, and not its size. The other quantities are unchecked. No measured shift was compared for Ba. Measured with Sc alone, in other stacks: −0.05 V for a whole film of its oxide, with fixed charge taken out (Adachi et al., ECS Transactions 11(4), 157, 2007).", "limits": "There is no silicon channel, gate metal or fixed charge, and the layer was put at the interface by hand. The potentials have no explicit long-range electrostatics. PET-MAD's energies favour large dipoles more than r²SCAN's do, so it probably exaggerates differences between layers. The slab's free faces can set its gap. The melt's height is fixed by an assumed volume for each oxide, which the added thickness mostly repeats.", "note": "This is one small glass. Its step scatters from glass to glass by 0.6 to 1.2 V, depending on the layer, so only the mean of many is a prediction. A state's shares are as the DFT code divides it among the atoms, and another division would give other shares.", "zero_of_the_shifts": "The blank only adds HfO₂ to HfO₂, which should shift nothing, yet its vacuum step lies 0.26 ± 0.05 V from that of the stack with no layer, for an unknown cause. So the zero of these shifts is unsure by about that much, and those from the blank were mostly more negative than the measured ones.", "threshold_shift_of_all_cells_V": {"mean": -0.88, "standard_error": 0.081, "cells": 128, "mean_from_the_stack_with_no_layer": -0.615}, "r2SCAN": {"vacuum_step_hafnia_less_silica_eV": 0.149, "slab_gap_eV": 3.932, "highest_filled_state_shares": {"O": 0.95, "Si": 0.0, "Hf": 0.05, "Sc": 0.0, "Ba": 0.0}, "lowest_empty_state_shares": {"O": 0.65, "Si": 0.34, "Hf": 0.0, "Sc": 0.0, "Ba": 0.01}, "threshold_shift_V": -1.708, "largest_force_left_eV_per_angstrom": 0.521, "dopants": {"Ba": {"effective_coordination_number": 5.8, "oxygen_bond_angstrom": 2.699, "share_of_its_oxygens_on_Si": 0.43, "share_of_its_oxygens_on_Hf": 0.57}, "Sc": {"effective_coordination_number": 4.75, "oxygen_bond_angstrom": 2.039, "share_of_its_oxygens_on_Si": 0.36, "share_of_its_oxygens_on_Hf": 0.5}}, "Si_O_Si_bridges": 44, "oxygens_on_one_Si": 8, "O_O_bonds": 0}, "structure_from_the_learned_potentials": {"cell_angstrom": [10.5, 10.5, 29.0], "elements": "O O Si O O O O Si Si O O Si O O O Si O O Si Si Si O O Si O O O Si O O Si Si O O O O O Si Si O O O Si Si O O Si O O Si O O O O O O O O O Si O Si Si O O O O Si Si O O Si O Hf O Hf O Hf Hf O O Hf Hf O O O O Hf O O O O O O O Hf O Hf O Hf O Hf O O Hf O O Hf O O O Hf O Hf O O O O O Hf O O O Hf O O O O Hf Hf O Hf Hf Hf O O O Hf O O O O O Hf O Sc Ba Sc Ba Ba Sc O Sc O O O O Ba O O O O", "tags": "011101000101001110010010000011001100010010101110111010100001101011110111112211121121222211222112111112122111222222221111121112121221121222211222111111111111111111", "positions_angstrom": [[2.293, 9.936, 7.251], [7.16, 2.77, 10.932], [6.885, 6.972, 9.486], [2.631, 4.421, 13.034], [10.026, 10.475, 7.456], [7.254, 7.177, 13.315], [7.614, 9.796, 6.147], [3.198, 8.731, 6.657], [0.568, 2.601, 8.724], [2.937, 0.133, 15.391], [9.346, 1.275, 5.359], [7.115, 9.35, 9.436], [1.461, 1.271, 8.732], [9.196, 4.045, 5.491], [9.097, 2.643, 12.554], [2.97, 4.292, 9.809], [6.617, 9.632, 19.965], [6.15, 9.936, 8.303], [1.002, 10.329, 8.15], [7.472, 3.094, 12.491], [3.392, 6.002, 7.533], [3.493, 7.612, 7.809], [7.264, 4.642, 12.906], [0.441, 7.893, 5.856], [5.853, 1.203, 6.341], [0.282, 7.858, 7.498], [1.754, 5.787, 7.599], [6.083, 5.442, 6.798], [6.047, 8.262, 10.144], [5.493, 0.703, 11.277], [0.398, 6.431, 8.308], [9.341, 2.633, 6.28], [3.48, 3.153, 10.883], [3.148, 1.892, 13.368], [2.081, 8.043, 5.584], [0.166, 2.857, 7.182], [4.703, 9.292, 6.175], [2.626, 2.966, 12.288], [6.062, 10.117, 6.686], [10.09, 9.16, 5.275], [3.658, 6.848, 13.071], [6.029, 2.026, 8.802], [2.658, 5.888, 12.321], [9.2, 10.286, 6.051], [0.882, 9.535, 9.601], [1.535, 3.797, 9.255], [0.449, 9.681, 11.188], [9.614, 5.577, 7.713], [10.098, 0.527, 11.563], [2.394, 1.53, 14.831], [9.882, 2.533, 9.848], [6.267, 6.156, 8.241], [2.912, 5.66, 10.714], [4.55, 5.86, 6.332], [1.649, 9.582, 12.211], [10.116, 6.56, 5.344], [7.469, 5.895, 6.025], [5.995, 3.833, 6.802], [8.076, 2.392, 7.26], [6.502, 1.444, 10.263], [7.117, 6.024, 10.744], [9.087, 5.544, 6.136], [10.157, 2.136, 11.403], [3.85, 4.76, 8.502], [9.948, 8.405, 11.48], [1.192, 6.615, 12.4], [8.068, 8.062, 9.0], [10.435, 6.868, 11.413], [6.465, 2.39, 7.284], [9.297, 5.926, 12.003], [0.35, 6.503, 9.889], [7.706, 6.056, 12.279], [6.335, 4.579, 20.043], [8.226, 0.993, 19.79], [4.746, 0.396, 21.715], [8.238, 1.658, 23.294], [0.967, 0.931, 17.78], [1.285, 5.129, 19.484], [3.386, 2.889, 17.813], [6.484, 2.809, 23.723], [5.102, 7.286, 18.782], [6.679, 8.434, 18.252], [9.984, 4.244, 22.192], [5.097, 1.857, 17.717], [4.746, 5.646, 21.71], [9.991, 0.367, 23.668], [1.235, 0.401, 21.711], [4.74, 6.905, 23.292], [7.909, 3.506, 17.676], [6.597, 8.308, 16.194], [9.994, 8.059, 23.721], [8.242, 8.374, 21.908], [4.743, 8.373, 21.903], [4.943, 9.688, 17.94], [7.878, 6.352, 18.224], [4.739, 1.658, 23.294], [6.068, 0.663, 15.477], [4.59, 5.505, 19.523], [9.419, 7.098, 15.402], [8.119, 4.677, 19.217], [9.693, 2.31, 19.817], [1.236, 1.658, 23.293], [0.831, 8.422, 17.522], [1.235, 3.125, 21.902], [1.237, 6.909, 23.288], [3.202, 9.542, 19.954], [4.319, 4.628, 17.744], [10.091, 10.047, 17.552], [6.495, 0.368, 23.666], [4.738, 3.12, 21.9], [2.988, 5.616, 23.654], [9.991, 9.496, 22.195], [8.234, 5.651, 21.711], [2.987, 4.239, 22.189], [8.236, 3.124, 21.904], [1.23, 5.649, 21.708], [1.425, 3.329, 18.573], [2.693, 2.728, 15.923], [6.455, 1.768, 19.924], [9.672, 7.077, 17.303], [3.081, 4.307, 20.148], [2.988, 8.056, 23.72], [3.134, 1.64, 19.477], [4.866, 0.565, 19.519], [8.133, 0.584, 17.79], [6.489, 5.616, 23.667], [9.926, 4.798, 20.128], [6.488, 8.058, 23.725], [3.198, 8.321, 18.331], [6.494, 9.491, 22.197], [8.246, 0.4, 21.713], [1.002, 1.421, 19.703], [7.034, 1.863, 16.74], [6.487, 4.243, 22.194], [0.335, 5.587, 17.751], [9.986, 2.81, 23.721], [2.988, 0.367, 23.662], [8.24, 6.906, 23.296], [2.987, 2.808, 23.719], [2.658, 6.634, 19.202], [10.098, 10.271, 19.769], [1.24, 8.376, 21.898], [9.985, 5.617, 23.664], [2.991, 9.492, 22.194], [4.969, 9.353, 13.814], [4.72, 9.696, 15.757], [5.134, 6.267, 15.076], [9.386, 0.846, 14.219], [3.948, 9.071, 11.454], [1.519, 8.489, 14.668], [8.037, 8.479, 14.724], [9.674, 9.822, 15.565], [6.145, 0.395, 13.389], [7.962, 10.094, 13.512], [3.536, 8.019, 16.349], [8.549, 2.07, 15.446], [6.558, 2.328, 13.5], [0.001, 3.391, 16.359], [8.71, 8.64, 18.145], [1.106, 2.678, 11.829], [0.795, 1.516, 14.548], [7.671, 0.211, 10.082]]}, "structure_after_r2SCAN": {"cell_angstrom": [10.5, 10.5, 29.0], "elements": "O O Si O O O O Si Si O O Si O O O Si O O Si Si Si O O Si O O O Si O O Si Si O O O O O Si Si O O O Si Si O O Si O O Si O O O O O O O O O Si O Si Si O O O O Si Si O O Si O Hf O Hf O Hf Hf O O Hf Hf O O O O Hf O O O O O O O Hf O Hf O Hf O Hf O O Hf O O Hf O O O Hf O Hf O O O O O Hf O O O Hf O O O O Hf Hf O Hf Hf Hf O O O Hf O O O O O Hf O Sc Ba Sc Ba Ba Sc O Sc O O O O Ba O O O O", "tags": "011101000101001110010010000011001100010010101110111010100001101011110111112211121121222211222112111112122111222222221111121112121221121222211222111111111111111111", "positions_angstrom": [[2.293, 9.936, 7.251], [7.176, 2.696, 10.922], [6.988, 6.951, 9.439], [2.516, 4.257, 12.951], [10.026, 10.475, 7.456], [7.325, 7.13, 13.129], [7.614, 9.796, 6.147], [3.198, 8.731, 6.657], [0.568, 2.601, 8.724], [2.891, -0.008, 15.252], [9.346, 1.275, 5.359], [7.152, 9.336, 9.405], [1.461, 1.271, 8.732], [9.196, 4.045, 5.491], [9.161, 2.598, 12.493], [2.99, 4.255, 9.798], [6.651, 9.74, 19.686], [6.15, 9.936, 8.303], [1.002, 10.329, 8.15], [7.534, 3.019, 12.466], [3.392, 6.002, 7.533], [3.493, 7.612, 7.809], [7.335, 4.577, 12.827], [0.441, 7.893, 5.856], [5.853, 1.203, 6.341], [0.282, 7.858, 7.498], [1.754, 5.787, 7.599], [6.083, 5.442, 6.798], [6.152, 8.212, 10.138], [5.475, 0.613, 11.157], [0.398, 6.431, 8.308], [9.341, 2.633, 6.28], [3.532, 3.086, 10.809], [3.245, 1.764, 13.254], [2.081, 8.043, 5.584], [0.166, 2.857, 7.182], [4.703, 9.292, 6.175], [2.661, 2.815, 12.191], [6.062, 10.117, 6.686], [10.09, 9.16, 5.275], [3.732, 6.616, 13.158], [6.029, 2.026, 8.802], [2.714, 5.746, 12.342], [9.2, 10.286, 6.051], [0.878, 9.502, 9.57], [1.535, 3.798, 9.251], [0.472, 9.615, 11.164], [9.614, 5.577, 7.713], [10.069, 0.433, 11.525], [2.438, 1.422, 14.701], [9.86, 2.488, 9.809], [6.267, 6.156, 8.241], [2.996, 5.602, 10.727], [4.55, 5.86, 6.332], [1.687, 9.541, 12.16], [10.116, 6.56, 5.344], [7.469, 5.895, 6.025], [5.995, 3.833, 6.802], [8.076, 2.392, 7.26], [6.511, 1.398, 10.225], [7.323, 5.952, 10.615], [9.087, 5.544, 6.136], [10.175, 2.043, 11.342], [3.85, 4.76, 8.502], [9.993, 8.323, 11.48], [1.295, 6.571, 12.362], [8.112, 8.077, 8.899], [10.512, 6.796, 11.418], [6.465, 2.39, 7.284], [9.418, 5.804, 11.995], [0.404, 6.473, 9.88], [7.815, 5.967, 12.186], [6.488, 4.639, 19.721], [8.155, 0.95, 19.432], [4.836, 0.512, 21.377], [8.328, 1.773, 22.956], [0.78, 0.966, 17.464], [1.449, 5.211, 19.155], [3.452, 2.997, 17.621], [6.574, 2.924, 23.384], [5.475, 7.268, 18.402], [6.749, 8.665, 17.91], [10.075, 4.359, 21.853], [5.103, 1.893, 17.493], [4.836, 5.761, 21.371], [10.082, 0.483, 23.33], [1.325, 0.517, 21.372], [4.83, 7.021, 22.953], [7.847, 3.081, 17.472], [6.66, 8.321, 15.898], [10.084, 8.174, 23.383], [8.332, 8.489, 21.569], [4.833, 8.488, 21.564], [4.924, 9.729, 17.64], [8.42, 5.586, 17.596], [4.829, 1.774, 22.956], [5.851, 0.591, 15.2], [4.786, 5.602, 19.207], [9.538, 6.958, 15.158], [8.272, 4.205, 19.002], [9.593, 2.361, 19.397], [1.326, 1.774, 22.954], [1.077, 8.49, 17.435], [1.325, 3.241, 21.563], [1.328, 7.024, 22.949], [3.278, 9.62, 19.666], [4.436, 4.713, 17.409], [10.136, 9.872, 17.387], [6.585, 0.483, 23.327], [4.828, 3.235, 21.561], [3.078, 5.732, 23.315], [10.081, 9.611, 21.856], [8.324, 5.767, 21.372], [3.077, 4.354, 21.85], [8.326, 3.24, 21.565], [1.32, 5.764, 21.369], [1.423, 3.335, 18.315], [2.754, 2.637, 15.766], [6.497, 1.85, 19.674], [9.803, 6.804, 17.051], [3.229, 4.317, 19.75], [3.079, 8.171, 23.381], [3.09, 1.651, 19.173], [4.856, 0.637, 19.217], [7.894, 0.196, 17.489], [6.579, 5.732, 23.329], [10.086, 4.842, 19.752], [6.579, 8.173, 23.386], [3.154, 8.384, 18.068], [6.584, 9.607, 21.858], [8.336, 0.516, 21.374], [0.98, 1.519, 19.351], [7.017, 1.649, 16.375], [6.577, 4.358, 21.855], [0.948, 5.729, 17.293], [10.076, 2.925, 23.383], [3.079, 0.482, 23.323], [8.33, 7.021, 22.957], [3.078, 2.923, 23.381], [2.924, 6.736, 19.087], [10.093, 10.297, 19.504], [1.331, 8.491, 21.559], [10.075, 5.733, 23.325], [3.082, 9.607, 21.856], [4.962, 9.26, 13.532], [4.684, 9.529, 15.471], [5.278, 6.061, 15.21], [9.518, 0.656, 14.032], [3.945, 8.816, 11.374], [1.59, 8.264, 14.579], [8.143, 8.378, 14.519], [9.772, 9.645, 15.382], [6.138, 0.317, 13.203], [7.974, 10.024, 13.374], [3.618, 7.863, 16.155], [8.644, 1.823, 15.262], [6.613, 2.271, 13.48], [0.006, 3.359, 16.088], [8.804, 8.31, 17.958], [1.18, 2.459, 11.666], [0.86, 1.49, 14.354], [7.714, 0.2, 10.031]]}, "run_times": ["melt and quench of 2 cells with the learned potential PET-MAD, 64 runs (162 atoms): 1,989 to 7,762 s each on 4 vCPUs (AMD EPYC, Intel Xeon).", "r²SCAN relaxation, 128 runs (162 atoms): 109 to 644 s each on 16 vCPUs (AMD EPYC, Intel Xeon).", "HSE06 single point, 4 runs (162 atoms): 524 to 730 s each on 16 vCPUs (AMD EPYC)."]}